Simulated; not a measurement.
{"formula": "CsCl", "space_group": "Pm-3m", "property": "the optical frequencies, with the atoms that move in each", "method": {"name": "lattice dynamics at Γ, starting from the crystal as relaxed in SCAN", "program": "VASP 6.6.1", "run_in": "SCAN", "as_run": ["VASP calculated the vibrations at Γ from displacements in SCAN, for the relaxed crystal."], "in_general": "The harmonic frequencies at the zone centre of the primitive cell are calculated in the ground state's own method and magnetic order, for a metal or an insulator. They leave out the longitudinal shift, anharmonicity and the rest of the zone, so they can't show that a crystal is stable. Against 15 or more crystals' measurements, r²SCAN's and HSE06's highest frequency was typically 2 or 3% off, more if soft. Our DFT code gives the force constants, or VASP the forces on displaced atoms, from which our own scripts take them. The scripts impose the crystal's symmetry and the acoustic sum rule, and find the modes."}, "notes": ["VASP calculated the vibrations at Γ from displacements in SCAN, for the relaxed crystal."], "values": {"lowest_optical_vibration_at_Γ_in_cm⁻¹": 98, "highest_vibration_at_Γ_without_the_longitudinal_shift_in_cm⁻¹": 98}, "structure": {"cell": {"a": 4.118}, "sites": [["Cs", "1a", 0, 0, 0], ["Cl", "1b", 0.5, 0.5, 0.5]], "relaxed_in": "SCAN", "starting_structure": "a measured one from the Crystallography Open Database"}, "notes_on_the_results": {"notes": ["Optical vibrations at Γ in cm⁻¹: 98 (×3). Its kinetic energy is 79% Cl and 21% Cs. In a polar crystal these are the transverse frequencies.", "Each element's frequency in cm⁻¹, if one of its atoms moved in every primitive cell, all in step, with the other atoms held, as a root mean square over sites and directions: Cs 45 and Cl 87. The root mean square of all the frequencies at Γ, with the three acoustic ones as zero, is 70 cm⁻¹."]}, "run_times": {"this_calculation": ["VASP, SCAN forces in one displaced cell for Γ phonons, 4 runs (2 atoms, 128 k-points): 19 to 29 s each on 16 vCPUs, summing to 97 s."]}}